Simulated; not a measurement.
{"formula": "Ni3Sb2Te2", "space_group": "Cm", "property": "relaxed structure and formation energy", "method": {"name": "r²SCAN", "program": "dft", "known_error": "On compounds other than oxides and halides in our tests, it missed measured formation enthalpies by 0.06 eV per atom and volumes by 1.6% on average. Its competing phases and elements may have used any of our builds. Put on one zero, their energies agreed within 0.13 meV per atom in nine of ten, but about one magnetic run in fifty ended in another state."}, "notes": ["A learned potential took the relaxation's first steps, and DFT finished it. No distortion of lower symmetry was looked for, except any that an order of spins or orbitals brings, so the crystal may be unstable against one.", "The values with spin–orbit coupling rest on a further run, with no atom moved. All the others leave it out.", "The hull is built from a list of measured and predicted phases of these elements, in the same method. Most of those were relaxed by a learned potential and then loosely by DFT, which in a few left the potential's cell as it was.", "In our tests the cohesive energies of 22 transition metals missed by 0.4 eV per atom on average, and a compound carries its elements' errors in proportion.", "The states at the Fermi level are averaged over about 0.1 eV.", "A label such as Ni1 counts that element's sites, in the structure's order.", "The formation energy is relative to ferromagnetic fcc Ni, rhombohedral Sb and trigonal Te.", "Our list of phases has no other structure of this formula, so none was compared.", "The relaxed crystal is itself among the listed phases, one from the Materials Project."], "values": {"formation_energy_eV_per_atom": -0.208, "energy_above_hull_meV_per_atom": 60, "cohesive_energy_eV_per_atom": 3.58, "band_gap_eV": 0.0, "states_at_fermi_level_per_eV_per_atom": 0.47, "unenhanced_sommerfeld_coefficient_mJ_per_K2_per_mol_of_atoms": 1.12, "density_g_per_cm3": 8.08, "volume_Å3_per_atom": 19.82, "magnetic_order": "none", "formation_energy_with_spin_orbit_eV_per_atom": -0.202, "band_gap_with_spin_orbit_eV": 0.0, "states_at_fermi_level_with_spin_orbit_per_eV_per_atom": 0.48, "dimensions_of_bonding": 3, "is_polar": true, "nearest_neighbours_Å": {"Ni–Te": 2.55, "Ni–Sb": 2.56}, "neighbours": {"Ni1": "3 Te (2 at 2.55 and 1 at 2.61 Å), 3 Sb (1 at 2.57 and 2 at 2.63 Å) and 1 Ni at 2.62 Å", "Ni2": "3 Sb (2 at 2.61 and 1 at 2.63 Å), 2 Ni at 2.62 and 2.71 Å and 3 Te (2 at 2.64 and 1 at 2.69 Å)", "Ni3": "3 Sb (2 at 2.56 and 1 at 2.59 Å), 3 Te (1 at 2.57 and 2 at 2.64 Å) and 1 Ni at 2.71 Å", "Sb1": "4 Ni (2 at 2.56, 1 at 2.57 and 1 at 2.63 Å) and 6 Te at 3.39 to 3.54 Å", "Sb2": "5 Ni (1 at 2.59, 2 at 2.61 and 2 at 2.63 Å) and 6 Te at 3.35 to 3.58 Å", "Te1": "4 Ni (2 at 2.55, 1 at 2.57 and 1 at 2.69 Å) and 6 Sb at 3.35 to 3.58 Å", "Te2": "5 Ni (1 at 2.61 and 4 at 2.64 Å) and 6 Sb at 3.37 to 3.54 Å"}, "shortest_distances_of_other_pairs_Å": {"Sb–Sb": 3.9}, "lowest_mixture_of_other_formulas": [{"formula": "Ni2SbTe2", "space_group": "P6_3/mmc", "share_of_atoms": 0.714, "formation_energy_eV_per_atom": -0.272, "structure_is_from": "the Materials Project"}, {"formula": "NiSb", "space_group": "P6_3/mmc", "share_of_atoms": 0.286, "formation_energy_eV_per_atom": -0.255, "structure_is_from": "the Materials Project"}], "energy_above_that_mixture_meV_per_atom": 60}, "structure": {"cell": {"a": 12.329, "b": 3.941, "c": 6.733, "beta": 122}, "sites": [["Ni", "2a", 0, 0, 0], ["Ni", "2a", 0.2502, 0, 0.2593], ["Ni", "2a", 0.5095, 0, 0.5264], ["Sb", "2a", 0.1288, 0, 0.7991], ["Sb", "2a", 0.6224, 0, 0.2932], ["Te", "2a", 0.3829, 0, 0.7306], ["Te", "2a", 0.8841, 0, 0.2306]], "relaxed_in": "r²SCAN", "before_relaxation": {"source": "a calculated one from the Materials Project", "space_group": "Cm", "cell": {"a": 12.317, "b": 3.961, "c": 6.743, "beta": 122.28}, "sites": [["Ni", "2a", 0, 0, 0], ["Ni", "2a", 0.2504, 0, 0.2606], ["Ni", "2a", 0.5079, 0, 0.5266], ["Sb", "2a", 0.127, 0, 0.7967], ["Sb", "2a", 0.6241, 0, 0.2988], ["Te", "2a", 0.3835, 0, 0.7342], ["Te", "2a", 0.8819, 0, 0.2267]]}}, "notes_on_the_results": {"notes": ["Through its 3 Te, Ni1 shares edges with 6 Sb, and corners with 10 Ni (Ni–Te–Ni 96 to 127°) and 6 Sb. Through their 3 Te, Ni2 and Ni3 each share a face with 1 Ni, edges with 6 Sb, and corners with 8 Ni (Ni–Te–Ni 96 to 130°) and 6 Sb. Through its 6 Te, each Sb shares faces with 2 Sb, edges with 9 Ni and 6 Sb, and corners with 9 Ni and 12 Sb (Sb–Te–Sb 140 to 143°).", "No lower state came from starting with parallel or opposed spins."]}, "run_times": {"relaxation_and_ground_state": ["r²SCAN single point, 7 runs (7 atoms): from 18 s (240 k-points, light settings) to 40 s (240 k-points, spin-polarised, light settings) on 4 vCPUs (Intel Xeon), summing to 3.1 min.", "r²SCAN single point, 5 runs: from 16 s to 57 s (both of those: 14 atoms, 120 k-points, spin-polarised, light settings) on 16 vCPUs (Intel Xeon), summing to 2.5 min.", "r²SCAN relaxation (7 atoms, 288 k-points, 6 steps): 12 s on 16 vCPUs (Intel Xeon).", "r²SCAN single point with band energies (7 atoms, 320 k-points, bands at 482 k-points): 38 s on 16 vCPUs (Intel Xeon).", "r²SCAN single point with density of states (7 atoms, 135 k-points, 1,080-point k-mesh for the density of states): 26 s on 16 vCPUs (Intel Xeon).", "r²SCAN+SOC single point with density of states (7 atoms, 135 k-points, 1,080-point k-mesh for the density of states): 1.9 min on 16 vCPUs (Intel Xeon).", "Together these used 1.7 vCPU-hours."]}}